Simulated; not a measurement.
{"formula": "BaSnF6", "space_group": "Cmme", "property": "effective masses", "method": {"name": "r²SCAN without spin–orbit coupling or phonons, as the bare bands' conductivity masses, averaged over each edge's carriers at 300 K", "program": "The DFT code and BoltzTraP2 26.3.1", "known_error": "We have no test on bands as narrow as its holes', whose masses depend strongly on the functional, and whose real carriers often hop as small polarons, while in our tests the electrons' masses of 12 semiconductors were 8% off HSE06's."}, "notes": ["A carrier's mass is the harmonic mean over directions.", "The distance to the next band is the least at one k-point, among the states within 0.1 eV of the edge.", "Coordinates of k are in the reciprocal axes of the conventional cell.", "The remaining notes are on the crystal's structure and ground state.", "The gap of a halide in r²SCAN is typically 25 to 35% too narrow, by our tests."], "caution": "The crystal's structure or ground state is in some doubt; see the notes after the results.", "values": {"electron_mass_mₑ": 0.72, "electron_masses_by_direction_mₑ": {"along a": 0.65, "along b": 0.71, "along c": 0.81}, "electron_density_of_states_mass_mₑ": 0.7, "effective_density_of_conduction_states_at_300_K_per_cm3": 1.5e+19, "conduction_bottom_at": "Γ", "distance_to_the_next_conduction_band_eV": 1.52, "hole_mass_mₑ": 9.8, "hole_masses_by_direction_mₑ": {"along b": 6.0, "along c": 8.9, "along a": 36}, "hole_density_of_states_mass_mₑ": 12, "effective_density_of_valence_states_at_300_K_per_cm3": 9.9e+20, "valence_top_at": "zone-boundary point k = (0, 1, 0.5)", "distance_to_the_next_valence_band_eV": 0.0}, "structure": {"cell": {"a": 7.617, "b": 11.361, "c": 5.436}, "sites": [["Ba", "4g", 0, 0.25, 0.4387], ["Sn", "4a", 0.25, 0, 0], ["F", "8m", 0, 0.0663, 0.1589], ["F", "16o", 0.195, 0.1252, 0.7551]], "relaxed_in": "r²SCAN", "starting_structure": "a calculated one from the Open Quantum Materials Database"}, "ground_state": {"method": "r²SCAN", "program": "dft", "energy_above_hull_meV_per_atom": 75, "magnetic_order": "none"}, "notes_on_the_results": {"notes": ["The remaining notes are on the crystal's structure and ground state.", "The crystal lies 75 meV per atom above another structure of this formula, one from the Materials Project in space group R-3."]}, "run_times": {"this_property": ["r²SCAN single point with band energies (16 atoms, 48 k-points, bands at 48 k-points): 11 s on 4 vCPUs (AMD EPYC).", "r²SCAN single point with band energies, 4 runs (16 atoms, 48 k-points): from 6 s (bands at 144 k-points) to 18 s (bands at 320 k-points) on 16 vCPUs, summing to 49 s.", "BoltzTraP2, band interpolation and Boltzmann transport (16 atoms, 10 bands, 437 irreducible k-points): 9 s on 4 vCPUs (AMD EPYC).", "Together these used 14 vCPU-minutes."]}}